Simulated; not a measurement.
{"formula": "HfTa2Te6", "space_group": "C2/m", "property": "magnetic ground state among collinear orders", "method": {"name": "r²SCAN+rVV10", "program": "dft", "known_error": "On metals with no moment on V to Ni or in an f shell in our tests, it told rightly whether a magnet has a net moment or is an antiferromagnet in 4 of 7, gave moments to 7 of 18 that have no magnetic order, and made weak magnets' moments several times too large. Its competing phases and elements may have used any of our builds. Put on one zero, their energies agreed within 0.13 meV per atom in nine of ten, but about one magnetic run in fifty ended in another state."}, "notes": ["The moments are spins alone, and a site's is that within a sphere whose radius is about 0.4 of its atom's shortest bond.", "The values with spin–orbit coupling rest on a further run, with no atom moved and the spins started along c. All the others leave it out."], "caution": "Some of these results are doubtful; see the notes after them.", "values": {"magnetic_order": "ferromagnetic", "kind_of_order_is_decided_in_this_method": false, "net_moment_μB_per_formula_unit": 0.64, "magnetisation_T": 0.029, "site_moments_μB": {"Ta": 0.19}, "spin_polarisation_at_fermi_level_percent": -2, "with_spin_orbit": {"net_spin_moment_μB_per_formula_unit": 0.38}, "without_it_on_the_same_k_points": {"net_spin_moment_μB_per_formula_unit": 0.42}, "list_of_orders": [{"order": "parallel spins", "energy_meV_per_magnetic_atom": 0}, {"order": "spins opposed in none of the Ta–Ta pairs at 3.49 Å and all at 6.86 Å (0.3 μB on Ta)", "energy_meV_per_magnetic_atom": 0.4}, {"order": "spins opposed in half of the Ta–Ta pairs at 3.49 Å and none at 6.86 Å", "energy_meV_per_magnetic_atom": 1.9}, {"order": "no moments", "energy_meV_per_magnetic_atom": 2.7}]}, "structure": {"cell": {"a": 15.1, "b": 3.779, "c": 9.521, "beta": 110.59}, "sites": [["Hf", "2a", 0, 0, 0], ["Ta", "4i", 0.3232, 0, 0.6475], ["Te", "4i", 0.031, 0, 0.3145], ["Te", "4i", 0.3131, 0, 0.3535], ["Te", "4i", 0.3533, 0, 0.9644]], "relaxed_in": "r²SCAN+rVV10", "starting_structure": "a calculated one, made by putting other elements into a structure from the Materials Project or the Crystallography Open Database and relaxing it with the learned potential PET-OMat"}, "ground_state": {"method": "r²SCAN+rVV10", "program": "dft", "energy_above_hull_meV_per_atom": 41}, "notes_on_the_results": {"notes": ["By their coarse meshes of k-points, the list's energies can be several meV off.", "The polarisation is averaged over about 0.1 eV, and is negative since it favours the minority spin.", "The magnetic order is undecided, since the lowest states are too close to rank with confidence. One of them has no moments, and the values are for another. DFT often gives a metal weak moments that the real one lacks, so this one's may not be real.", "No state is clearly lower than this one, of those found from 14 collinear starts. The list's distances and energies, per Ta, are from rougher runs with fewer k-points, on the structure relaxed from parallel spins. One rougher run, whose opposed spins are slight within the atomic spheres, ended 2.3 meV per Ta above parallel spins, and isn't counted among the other states.", "Its states at the Fermi level have no value with spin–orbit coupling, since the ground state and the further runs with it and without it don't all have the same net moment, which may or may not be the coupling's doing."]}}